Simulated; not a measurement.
{"formula": "BiMgRuO6", "space_group": "P-31c", "property": "magnetic ordering temperature, exchange couplings and magnons", "method": {"name": "r²SCAN linear response, with a classical Monte Carlo", "program": "The DFT code and UppASD 6.0.2", "known_error": "On insulators it came within a fifth of the measured ordering temperature for 10 of 16 in our first test, but within a quarter for only 3 of 11 in a second, where it gave 0.5 to 5 times the measured one."}, "notes": ["These values belong to the calculated collinear order, which may well not be the real one, and another order would have others.", "The spins are turned slightly, with all the electrons free to relax, and the energy is mapped on E = −Σ J e·e over pairs of unit vectors, so a positive J favours parallel spins.", "The response is on a k-mesh of 72 points, with 372 empty bands and a smearing of 0.05 eV.", "The model leaves out anisotropy, which can hold a collinear order against a small gain.", "The Curie–Weiss temperature is much rougher than an ordering temperature, and can have the wrong sign where couplings compete.", "A coupling's neighbours are the number of such pairs that an atom of its first site has, on average.", "With the same couplings, quantum spins S would have mean-field and Curie–Weiss temperatures (S + 1)/S times as large as these classical ones.", "The values leave out spin–orbit coupling.", "The remaining notes are on the crystal's structure and ground state.", "The magnetic orders were compared without spin–orbit coupling, which is strong on Ru, and can change which is lowest.", "r²SCAN can choose the wrong magnetic order, or give one to a crystal that really has none."], "caution": "Some of these results are doubtful; see the notes after them.", "values": {"neel_temperature_K": null, "mean_field_temperature_K": null, "curie_weiss_temperature_K": -576, "model_keeps_the_order": false, "magnon_bandwidth_meV": null, "mean_spins_with_what_they_induce_μB": {"Ru": 2.6}, "chief_couplings": [{"pair": "Ru–Ru", "distance_Å": 5.28, "neighbours": 6, "spins": "67% opposed", "J_meV": -24.3}, {"pair": "Ru–Ru", "distance_Å": 5.38, "neighbours": 2, "spins": "opposed", "J_meV": -1.1}, {"pair": "Ru–Ru", "distance_Å": 5.38, "neighbours": 2, "spins": "parallel", "J_meV": -0.7}, {"pair": "Ru–Ru", "distance_Å": 5.38, "neighbours": 2, "spins": "opposed", "J_meV": -0.3}, {"pair": "Ru–Ru", "distance_Å": 9.15, "neighbours": 4, "spins": "opposed", "J_meV": -0.33}, {"pair": "Ru–Ru", "distance_Å": 9.15, "neighbours": 2, "spins": "parallel", "J_meV": 0.08}]}, "structure": {"cell": {"a": 5.284, "c": 8.852}, "sites": [["Bi", "2c", "1/3", "2/3", 0.25], ["Mg", "2b", 0, 0, 0], ["Ru", "2d", "2/3", "1/3", 0.25], ["O", "12i", 0.0273, 0.3596, 0.629]], "relaxed_in": "r²SCAN", "starting_structure": "a calculated one from the Alexandria database"}, "ground_state": {"method": "r²SCAN", "program": "dft", "energy_above_hull_meV_per_atom": 80, "magnetic_order": "antiferromagnetic", "kind_of_order_is_decided_in_this_method": false}, "notes_on_the_results": {"notes": ["In this calculation it is an insulator. The moment on O (0.12 μB) counts as induced, and not as a spin.", "All of one atom's couplings add up to: Ru +49.6 meV. In such a sum each counts as positive where it favours this order. The model fades them out between 7 and 14 Å, and each sum is of the faded ones, though the chief couplings are given whole. Pairs that the crystal's symmetry relates have different couplings in this order, which no Heisenberg model on a rigid lattice would give. One cause may be that the order strains the cell, so that the pairs' lengths differ from those listed by up to 0.02 Å. The couplings are therefore averaged, and then add up to: Ru +51.6 meV. In the model, parallel spins lie 100 meV per spin above this order, with the structure held.", "Cooled in UppASD, the model ends in a spiral or canted state, 9.9 meV per spin below this order. That gain is 27.7% of the cooled state's energy. In that state the Ru–Ru pairs at 5.28 Å that are parallel in this order have a mean cosine of −0.50, and the Ru–Ru pairs at 5.28 Å that are opposed in this order have a mean cosine of −0.50. That is for the averaged couplings. With those that were calculated, a small turn lowers this order's energy markedly, so a canted state or another order may lie lower.", "In a classical Monte Carlo (UppASD) the cooled state orders at 100 K, against 276 K in mean field. Since that state isn't the collinear order that was calculated, neither of its temperatures is given as a value. Couplings from small turns may not hold so far from the calculated order, so they suggest only that turning some spins would lower it. In two directions or three the order has next to no stiffness against a slow twist, since its couplings are weak there, or cancel. The Monte Carlo's figure then rests on what little holds the order together, and on the shape of the sample that was simulated, so it isn't given as a value. Whether and where the real crystal orders would also depend on quantum fluctuations and on the anisotropy, which is left out.", "The remaining notes are on the crystal's structure and ground state.", "The magnetic order is undecided, since the states that were compared may fill their orbitals differently.", "The ground state's band edges weren't searched for again with spin–orbit coupling, so its gap with that may be too wide.", "Without a U, the gap in r²SCAN of a compound with moments on an open d shell can be several times too narrow."]}, "run_times": {"this_property": ["r²SCAN single point (36 atoms, 45 k-points, spin-polarised, light settings): 19 s on 16 vCPUs (AMD EPYC).", "r²SCAN single point with exchange couplings (36 atoms, 72 k-points, spin-polarised): 18 min on 16 vCPUs (AMD EPYC).", "UppASD, classical Heisenberg Monte Carlo temperature scan with the model's ground state (4 spins and 232 couplings per cell, supercells of some thousands of spins): 85 s on 16 vCPUs (AMD EPYC).", "Together these used 5.4 vCPU-hours."]}}